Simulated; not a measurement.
{"formula": "CuHg2BS4", "space_group": "I-4", "property": "lattice thermal conductivity", "of": {"temperature_K": 600}, "method": {"name": "the phonons' Boltzmann equation with three-phonon, four-phonon and isotope scattering, and wave-like tunnelling between branches, on forces from r²SCAN", "program": "The DFT code, phono3py 4.13 and FourPhonon 1.3, with our own scripts for the force constants", "known_error": "In our tests near 300 K, some in PBEsol, crystals that were too anharmonic for this method or had imaginary modes came out at 0.3 to 4 times the measured value."}, "notes": ["The crystal is taken as perfectly ordered, and any mixing of its elements on one kind of site, as in a solid solution, would usually lower the conductivity, and greatly if their masses differ widely.", "An element's sites are numbered in the order in which the structure lists them.", "Wavevectors q are in the reciprocal axes of the conventional cell.", "The values leave out spin–orbit coupling.", "The remaining notes are on the crystal's structure and ground state.", "r²SCAN puts Cu's and Ag's filled d levels too high, so such a compound's gap is typically 0.6 to 1.1 eV too narrow, and can close."], "caution": "Some of these results are doubtful; see the notes after them.", "structure": {"cell": {"a": 5.493, "c": 10.195}, "sites": [["Cu", "2a", 0, 0, 0], ["Hg", "2b", 0, 0, 0.5], ["Hg", "2c", 0, 0.5, 0.25], ["B", "2d", 0, 0.5, 0.75], ["S", "8g", 0.1786, 0.2794, 0.8638]], "relaxed_in": "r²SCAN", "starting_structure": "a calculated one from the Alexandria database"}, "values": {"conductivity_W_per_m_K": null}, "ground_state": {"method": "r²SCAN", "program": "dft", "energy_above_hull_meV_per_atom": 34, "magnetic_order": "none"}, "notes_on_the_results": {"notes": ["The conductivity isn't settled, since at 600 K the calculated widths of its phonons are on average 11.6% of their frequencies, and we trust this perturbation theory only up to 8%. The fitted force constants give no imaginary phonon.", "The solution itself came to 0.49 W/(m K), as a mean over directions. That and the figures below may be far off, and count as no values. In our tests, crystals that were too anharmonic mostly came out at 0.4 to 0.9 times their measured conductivities, but CuI at 4 times. The force constants were fitted to the forces in 178 randomly displaced supercells, with Born charges found by perturbation theory with r²SCAN.", "By direction, the solution came to 0.54 W/(m K) in the plane of a and b, and 0.40 along c.", "The heat capacity is 2.07 MJ/(m³ K). In displacements as large as classical thermal motion's, the cubic forces are 29% of the harmonic ones. The strongest bonds set that figure, which says little of a loosely held atom. Over all the modes, most of which carry little heat, the phonons' widths are on average 11.6% of their frequencies. Four-phonon collisions make 36% of the scattering of those that carry the heat.", "Half of the heat is carried by phonons below 25 cm⁻¹, and nine tenths below 181, in a spectrum that reaches 616 and whose widest gap runs from 397 to 571. Half is carried by free paths of over 8.1 nm, in modes that hold 0.32% of the heat capacity. Half is carried by phonons that are faster than 1.6 km/s, and half by those that live longer than 3.7 ps. These medians follow whichever modes still carry the heat, so more scattering can raise them.", "By frequency, in steps of 50 cm⁻¹ from zero, the shares of the heat are 72, 13, 1, 6, 2 and 2%, with 4% above 300. By branch, counted from the lowest at each wavevector, the first 6 carry 21, 24, 17, 5, 8 and 5%, and the other 18 together 20%.", "These are the 8 modes with the largest shares of the heat on this mesh of 1,210 wavevectors, each with its number of equivalent wavevectors, its frequency, speed and lifetime, and their joint share: branch 3 at q = (1/11, 0, 0), ×4, 23 cm⁻¹, 4.0 km/s, 8.4 ps, 7.4%; branch 2 at q = (1/11, 0, 0), ×4, 13 cm⁻¹, 2.2 km/s, 25 ps, 6.9%; branch 1 at q = (1/11, 0, 0), ×4, 12 cm⁻¹, 2.0 km/s, 23 ps, 5.1%; branch 3 at q = (0, 0, 1/5), ×2, 24 cm⁻¹, 3.2 km/s, 12 ps, 4.2%; branch 1 at q = (1/11, 1/11, 0), ×4, 14 cm⁻¹, 1.7 km/s, 30 ps, 4.1%; branch 1 at q = (1/11, 0, 1/5), ×8, 13 cm⁻¹, 1.4 km/s, 15 ps, 3.2%; branch 2 at q = (1/11, 0, 1/5), ×8, 20 cm⁻¹, 2.1 km/s, 5.9 ps, 2.9%; branch 2 at q = (1/11, 1/11, 1/5), ×8, 18 cm⁻¹, 1.5 km/s, 12 ps, 2.5%. The modes nearest Γ also stand for the longer waves that the mesh misses, so their shares, and those of the lowest frequencies, depend on the mesh. The four-phonon rates are sampled at random, so the lifetime and share of a mode that is scattered mostly that way can be far off.", "It would be 50% higher without four-phonon scattering, 1% higher with one isotope of each element, and the same by relaxation times, which treat every collision as resisting the flow. Tunnelling between modes gives 46% of it, or 0.23 W/(m K), which is left out of the shares of the heat above. Our own correction for the longest sound waves, which phono3py's mesh samples poorly, gives 9% of the conductivity. In grains of 100 nm, whose walls scatter every phonon, it is 0.45 W/(m K), or 92% as much. Of the heat in those grains, tunnelling aside, half is carried below 32 cm⁻¹ and nine tenths below 192, and the lowest three branches carry 57%. With the bulk crystal's tunnelling, the conductivity within such a grain is 0.49 W/(m K) along a, 0.49 along b and 0.37 along c. Tunnelling isn't calculated again for the mean values without four-phonon scattering, with one isotope of each element and in grains, but is held at 0.23 W/(m K).", "By the fitted force constants, the lowest optical mode at Γ is 36 cm⁻¹, moving the atoms mostly perpendicular to c, with 86% of its kinetic energy on Hg (49% on Hg2 and 37% on Hg1); and the lowest mode of the waves that double the cell, at the zone-boundary point q = (0, 0, 1), is 27 cm⁻¹, moving the atoms mostly perpendicular to c, with 92% of its kinetic energy on Hg (47% on Hg1 and 45% on Hg2). Under 40 cm⁻¹ the fit can be off by tens of cm⁻¹, and can hide a weak instability.", "At 600 K its phonons are strongly damped. Heat then also shifts their frequencies, which is left out, and can change the value by a third or more.", "A separate calculation of its harmonic spectrum, by frozen waves, found no imaginary mode at its own wavevectors."]}, "run_times": {"this_property": ["Drawing of randomly displaced supercells: 1 s on 4 vCPUs (Intel Xeon).", "r²SCAN single point, 140 runs: from 19 s (24 atoms, 32 k-points) to 4.6 min (32 atoms, 36 k-points) on 4 vCPUs, summing to 2.7 h.", "r²SCAN single point, 8 runs (40 atoms): from 3 s (36 k-points) to 4 s (72 k-points) on one H100 GPU, summing to 27 s.", "r²SCAN single point, 34 runs: from 8 s (24 atoms, 45 k-points) to 56 s (32 atoms, 48 k-points) on 16 vCPUs, summing to 12 min.", "r²SCAN DFPT permittivity and Born charges with their ground state (8 atoms, 245 k-points, further k-points of its own for the field's response): 92 s on 16 vCPUs (AMD EPYC).", "phono3py and FourPhonon, phonon Boltzmann transport with three-phonon scattering and randomly sampled four-phonon processes, after a fit of force constants to given forces (8 atoms, 1,210 three-phonon q-points): 4.2 min on 16 vCPUs (Intel Xeon).", "Together these used 15 vCPU-hours and 27 s of an H100."]}}